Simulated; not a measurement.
{"formula": "Pt3Au", "space_group": "Pm-3m", "property": "plasma frequency and Fermi velocity", "method": {"name": "r²SCAN", "program": "The DFT code and BoltzTraP2 26.3.1", "known_error": "In our tests on 28 metals, its plasma frequencies missed the measured ones by 13% in the median and were mostly too high, most of all in the magnets Fe and FeSn, at 1.7 and 2.6 times the measured."}, "notes": ["BoltzTraP2 interpolated the bands from 728 irreducible k-points. The sums over the Fermi surface are at 300 K, without spin–orbit coupling. The plasma frequency is Drude's, unscreened. All electrons are taken to have one mean free path λ, which isn't calculated. Correlations that make electrons heavier are left out."], "caution": "The crystal's structure or ground state is in some doubt; see the notes after the results.", "structure": {"cell": {"a": 3.982}, "sites": [["Pt", "3c", 0, 0.5, 0.5], ["Au", "1a", 0, 0, 0]], "relaxed_in": "r²SCAN", "starting_structure": "a calculated one from the Open Quantum Materials Database"}, "values": {"plasma_frequency_eV": 6.89, "rms_fermi_velocity_1e5_m_per_s": 5.58, "resistivity_times_mean_free_path_1e-16_ohm_m2": 6.45}, "ground_state": {"method": "r²SCAN", "program": "dft", "energy_above_hull_meV_per_atom": 49, "magnetic_order": "none"}, "notes_on_the_results": {"notes": ["On their own k-mesh, these sums have 0.92 states per eV and atom at the Fermi level.", "The remaining notes are on the crystal's structure and ground state.", "Another structure of this formula, one from Alexandria in space group R-3m, lies 19 meV per atom below the crystal."]}, "run_times": {"this_property": ["r²SCAN single point with band energies, 7 runs (4 atoms, 686 k-points): from 8 s (bands at 55 k-points) to 19 s (bands at 728 k-points) on 4 vCPUs (Intel Xeon), summing to 94 s.", "BoltzTraP2, band interpolation and Boltzmann transport, 4 runs (4 atoms, 12 bands): from 30 s (55 irreducible k-points) to 38 s (728 irreducible k-points) on 4 vCPUs (AMD EPYC), summing to 2.2 min.", "Together these used 15 vCPU-minutes."]}}